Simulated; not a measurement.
{"defect": "interstitial Si", "place": "2.5 Å into the amorphous HfO₂ from interface 2, the first interface of SiO₂ with HfO₂", "stack": "HfO₂/SiO₂ on Si(001)", "series": ["interstitial Si in a stack of HfO₂/SiO₂ on Si(001), by its depth at interface 2, the first interface of SiO₂ with HfO₂"], "model": "The clean cell has 289 atoms and is 10.9 × 10.9 Å in the plane. It repeats 16 Å of Si, 6 Å of amorphous SiO₂, 10 Å of amorphous HfO₂ and 6 Å of amorphous SiO₂, with no vacuum. The cell is a periodic stack of 16 Å of Si(001), at its own r²SCAN lattice in the plane, and 10 Å of amorphous HfO₂, of about 9.5 g/cm³, with 6 Å of amorphous SiO₂ between them on each side. The channel's two faces have 24 Si–O and 4 Si–H bonds, and 2 Si–Si between their own atoms. The film has just enough oxygen to close every shell. The learned potentials NEP89 and PET-MAD melted the film and cooled it over about 160 ps, with restraints that kept the faces' chosen bonds, the layers and a small dipole, and kept it from crystallising. It was chosen from several such quenches for a clean gap and a weak field in the channel, in r²SCAN. r²SCAN made and undid 24 defects in it, to let it settle, and relaxed its atoms and its period. A real interface has many local structures, and this is only one model.", "method": "Plane-wave PAW DFT in our DFT code, with waves that fade out about a cutoff of 510 eV and end at 561, the one k-point (¼, ¼, ¼) and 0.01 eV of Gaussian smearing. The meta-GGA r²SCAN and the screened hybrid HSE06 each relaxed all the atoms, at a fixed lattice. The learned potential PET-MAD, which knows no charge, relaxed 82 starts near this site and proposed 22 forms. Rough neutral single points, and then the relaxed states' orbitals, suggested which charges could be stable with the Fermi level between about -1.6 and 2.4 eV on HSE06's scale below. No charge past ±4 was tried, nor past ±2 in a cell that differs from the clean one only by an O atom or an added H. r²SCAN relaxed the likeliest forms, and some that were built by rule, with the charge +3, +2, +1 or 0. In each charge that it held, it also relaxed any new form among the lowest two that another learned potential found from those forms and 32 or more distortions. That search had two rounds, whose starts and forms are counted together, repeats included. The second had more and other distortions, and handed up to twice as many forms to r²SCAN. In the end each charge's Gaussian was moved across the layers from the defect's centre, by its fitted dipole over that charge and by 4 Å at most. The dipole was fitted again there, and that correction is the one used unless it gave a lower energy. The forms were then ranked again. HSE06 relaxed the lowest of them and further starts, with the charge +2, +1 or 0. Each charge's lowest state was then solved again, in every functional, with a free spin and a search for lower electronic states. A charge counts only if it stays at the defect. Its periodic images are removed by this study's own solution of Komsa and Pasquarello's model, with a Gaussian charge and a fitted dipole between layers of calculated permittivity, lined up at the far atoms. As a check, HSE06 relaxed each state again in a cell of twice the area, without that search. A layer's band edges are calculated apart, in the same functional on a k-mesh, and lined up by the potential at its inner atoms. They are the bulk material's, and lack a thin layer's confinement, though a monolayer's are those of the lone sheet. A crystal's have r²SCAN's shift from spin–orbit coupling, which nothing else has, and a glass's lie in the tails of its bands. No energy has vibrations or temperature.", "known_errors": "Against 10 measured levels of dangling bonds at Si and SiC under SiO₂, HSE06 was 0.58 eV off on average (28% of the gap). That failed our check, as it did no better between like cases than predicting no change. On Si its +1/0 levels were on average 0.31 eV too low (28%), and its 0/−1 levels 0.13 eV too high (12%). On SiC those of a C adatom over a second-layer C, which may not be the measured centre, were 2.01 eV too high (62%). Against 46 measured levels of main-group defects in bulk crystals, placed in the middle of such stacks' channels, HSE06 gave a value for 43, and was 0.13 eV off on average (7% of the gap). That missed our marks, but beat predicting no change between like cases. Against 24 measured levels of transition metals placed likewise, HSE06 was 0.18 eV off on average (13% of the gap). That passed our check. Against 9 measured levels in insulators, which are less surely assigned, HSE06 gave a value for 7, and was 0.54 eV off on average (8% of the insulator's calculated gap), mostly too low. That missed our marks, but beat predicting no change between like cases. Against 36 measured valence offsets at insulators, HSE06 was 0.73 eV off on average (36% of their size), mostly too low. That missed our marks, but beat predicting no change between like cases. HSE06's isotropic hyperfine couplings were a median of 22% from 9 measured ones. That missed our marks, but beat predicting no change between like cases. This stack's HSE06 barrier for holes from Si into amorphous SiO₂, as a mean over its interfaces, is 0.61 eV (14%) under the median of 4 laboratories' measurements. This stack's HSE06 barrier for holes from amorphous HfO₂ into amorphous SiO₂, as a mean over its interfaces, is 0.54 eV (53%) under the median of 2 laboratories' measurements. This stack's HSE06 barrier for electrons from the valence edge of Si into amorphous SiO₂, as a mean over its interfaces, is 0.63 eV (15%) under the median of 2 laboratories' measurements. A 4×4 k-mesh moved r²SCAN's formation energies of seven defects by up to 0.03 eV (about 1%) in a stack on Si that is 12 Å wide, and a Si vacancy's by 0.18 eV (about 5%) in one of 11 Å. The search for forms had one round unless the method says two, and it can miss a lower one, above all in a glass. After one round, a harder search put some charge over 0.1 eV lower in r²SCAN in 18 of 70 random defects, by 0.55 eV on average (19% of those formation energies) and up to 1.3. After two, a third round did so in 8 of 50 others, by 0.47 eV on average (23% of those formation energies) and up to 1.0. A state with fewer than two unpaired electrons had our DFT code's light search for lower electronic states, and its standard one lowered none of 180 such states. In 139 defects, VASP's r²SCAN levels on the same structures differed by 0.02 eV on average (0.8% of the first layer's HSE06 gap).", "notes": ["In HSE06 these atoms have left their sites in the clean stack, by up to 1.5 Å: in charge +2, O137. The energies and levels of such a charge include that rearrangement.", "In HSE06's charge +2 the stack has rebonded well beyond the defect, and an atom over 5 Å away has moved by over 1 Å. Its energy and levels include that rearrangement.", "A cell of twice the area moves HSE06's energy of charge +2 by +0.28 eV and 0 by +0.30 eV, so the values aren't converged to better than that.", "The defect may have further levels in its own layer's wider gap, since a charge whose orbital lies in the bands of Si can't be kept on it here.", "A level within about 1 eV of an edge of amorphous HfO₂ may be that of a carrier which the glass traps by itself, beside the defect.", "At a level outside the gap of Si, one of the two charges would in time give its carrier to those bands. It stays at the defect here, since this thin cell's gap is wider or its own atoms hold it."], "conventions": "Edges, levels and orbitals count from each functional's own valence edge of Si, where that layer comes nearest to the defect. A formation energy has the Fermi level there, and exchanges atoms with Si. A solid element has its r²SCAN structure, a dense k-mesh, and no spin unless it's Cr, Mn, Fe, Co or Ni. Atoms keep their numbers in the clean stack. The near atoms' places count from the defect's centre, with z across the layers. Each is at its periodic image nearest that, so a bond may cross the cell's edge. An IAO charge is an atom's charge in our DFT code's intrinsic atomic orbitals. A distortion includes any shift of whole layers against each other, which so small a cell can exaggerate.", "band_edges_eV": {"HSE06": {"Si": {"valence": 0.0, "conduction": 1.13}, "amorphous SiO₂": {"valence": -3.5, "conduction": 3.97}, "amorphous HfO₂": {"valence": -3.19, "conduction": 2.36}}, "HISS": {"Si": {"valence": 0.0, "conduction": 1.41}, "amorphous SiO₂": {"valence": -4.02, "conduction": 4.52}, "amorphous HfO₂": {"valence": -3.61, "conduction": 2.74}}, "TASK": {"Si": {"valence": 0.0, "conduction": 1.0}, "amorphous SiO₂": {"valence": -3.25, "conduction": 5.24}, "amorphous HfO₂": {"valence": -2.92, "conduction": 2.39}}, "r²SCAN": {"Si": {"valence": 0.0, "conduction": 0.76}, "amorphous SiO₂": {"valence": -2.91, "conduction": 3.45}, "amorphous HfO₂": {"valence": -2.68, "conduction": 1.76}}, "G₀W₀ from HSE06, in the bulk crystal, on HSE06's scale, with no like correction to the defect's levels": {"known_error": "G₀W₀'s edges aren't shown to be better than the hybrids'. It has no vertex terms or vibrations, its gap of Si is 1.41 eV, or 26% over the 1.12 measured at room temperature, and a start from r²SCAN made seven crystals' gaps 6 to 15% narrower.", "Si": {"valence": -0.55, "conduction": 0.86}}}, "lowest held charges as the Fermi level rises through the gap of Si": {"HSE06": ["+2"], "HISS": ["+2"], "TASK": ["+2", "0"], "r²SCAN": ["+2"]}, "charge_transition_levels": [{"charges": "+2/+1", "eV": {"HSE06": 1.69, "HISS": 1.87, "TASK": 1.24, "r²SCAN": 1.32}, "against Si": {"over the conduction edge": ["HSE06", "HISS", "TASK", "r²SCAN"]}, "in_HSE06": {"both_charges_can_be_the_lowest": false, "mass_weighted_distortion_angstrom_root_u": 16.2, "note": "The two charges differ in their bonds, so the distortion and any relaxation energy include that rebonding, which may have a barrier.", "note_on_the_distortion": "Its largest move is O137's, about 5 Å from the defect, and may be a rearrangement of the stack's own. The atoms within 5 Å of the defect give 10.9 Å√u.", "from the edges of Si, eV": {"over_valence": 1.69, "under_conduction": -0.56}, "from the edges of amorphous SiO₂, eV": {"over_valence": 5.19, "under_conduction": 2.28}, "from the edges of amorphous HfO₂, eV": {"over_valence": 4.88, "under_conduction": 0.68}, "eV in a cell of twice the area": 1.44}}, {"charges": "+2/0", "eV": {"HSE06": 1.32, "HISS": 1.52, "TASK": 0.95, "r²SCAN": 1.02}, "against Si": {"over the conduction edge": ["HSE06", "HISS", "r²SCAN"], "in the gap": ["TASK"]}, "in_HSE06": {"both_charges_can_be_the_lowest": true, "mass_weighted_distortion_angstrom_root_u": 14.0, "note": "The two charges differ in their bonds, so the distortion and any relaxation energy include that rebonding, which may have a barrier.", "note_on_the_distortion": "Its largest move is O137's, about 5 Å from the defect, and may be a rearrangement of the stack's own. The atoms within 5 Å of the defect give 3.7 Å√u.", "from the edges of Si, eV": {"over_valence": 1.32, "under_conduction": -0.19}, "from the edges of amorphous SiO₂, eV": {"over_valence": 4.82, "under_conduction": 2.65}, "from the edges of amorphous HfO₂, eV": {"over_valence": 4.51, "under_conduction": 1.04}, "eV in a cell of twice the area": 1.33}}, {"charges": "+1/0", "eV": {"HSE06": 0.95, "HISS": 1.18, "TASK": 0.66, "r²SCAN": 0.73}, "against Si": {"in the gap": ["HSE06", "HISS", "TASK", "r²SCAN"]}, "in_HSE06": {"both_charges_can_be_the_lowest": false, "mass_weighted_distortion_angstrom_root_u": 14.8, "note": "The two charges differ in their bonds, so the distortion and any relaxation energy include that rebonding, which may have a barrier.", "from the edges of Si, eV": {"over_valence": 0.95, "under_conduction": 0.17}, "from the edges of amorphous SiO₂, eV": {"over_valence": 4.45, "under_conduction": 3.02}, "from the edges of amorphous HfO₂, eV": {"over_valence": 4.14, "under_conduction": 1.41}, "eV in a cell of twice the area": 1.22}}], "U = E(q+1) + E(q−1) − 2E(q), in eV, by q": {"+1": {"HSE06": -0.74, "HISS": -0.69, "TASK": -0.58, "r²SCAN": -0.6}}, "charge_states": [{"charge": "+2", "formation_energy_eV": {"HSE06": -0.45, "HISS": -0.89, "r²SCAN": 0.17}, "in_HSE06": {"net_spin_moment_mu_B": 0, "atoms": [{"atom": "Si290", "bonds_angstrom": {"O270": 1.71, "O125": 1.713, "O265": 1.756, "Hf216": 2.89}, "bond_angles_degrees": [89.5, 92.2, 103.7, 104.5, 111.1, 141.4], "iao_charge": 0.95}, {"atom": "O125", "bonds_angstrom": {"Si290": 1.713, "Hf182": 2.137, "Hf174": 2.291}, "bond_angles_degrees": [100.7, 127.8, 129.3], "iao_charge": -0.85, "iao_charge_in_the_clean_stack": -0.78}, {"atom": "Hf208", "bonds_angstrom": {"O256": 2.074, "O286": 2.092, "O128": 2.099, "O273": 2.16, "O277": 2.165, "O200": 2.185, "O173": 2.29}, "iao_charge": 1.53, "iao_charge_in_the_clean_stack": 1.54}, {"atom": "Hf126", "bonds_angstrom": {"O227": 1.954, "O219": 1.995, "O188": 2.103, "O187": 2.172, "O133": 2.233, "O207": 2.299}, "iao_charge": 1.57, "iao_charge_in_the_clean_stack": 1.55}, {"atom": "O137", "bonds_angstrom": {"Hf204": 2.06, "Hf283": 2.084, "Hf174": 2.128}, "bond_angles_degrees": [98.7, 109.2, 129.9], "iao_charge": -0.77, "iao_charge_in_the_clean_stack": -0.8}, {"atom": "Hf148", "bonds_angstrom": {"O165": 1.973, "O188": 2.065, "O172": 2.108, "O279": 2.146, "O159": 2.159, "O146": 2.233}, "iao_charge": 1.59, "iao_charge_in_the_clean_stack": 1.58}, {"atom": "Hf174", "bonds_angstrom": {"O172": 2.043, "O193": 2.081, "O273": 2.087, "O137": 2.128, "O125": 2.291, "O263": 2.343, "O279": 2.427}, "iao_charge": 1.59, "iao_charge_in_the_clean_stack": 1.59}, {"atom": "O270", "bonds_angstrom": {"Si290": 1.71, "Hf268": 2.039, "Hf123": 2.147}, "bond_angles_degrees": [101.6, 119.3, 134.9], "iao_charge": -0.81, "iao_charge_in_the_clean_stack": -0.74}], "new_bonds_angstrom": {"O125–Si290": 1.71, "Hf126–O207": 2.3, "O137–Hf174": 2.13, "O137–Hf283": 2.08, "Hf174–O273": 2.09, "O190–Hf230": 2.48, "Hf216–Si290": 2.89, "Hf245–O249": 2.62, "O265–Si290": 1.76, "O270–Si290": 1.71}, "broken_bonds_angstrom": {"O125–Hf208": 3.44, "Hf126–O137": 3.03, "O137–Hf148": 3.13, "Hf174–O270": 3.26, "Hf239–O273": 3.72}, "largest_move_of_a_host_atom_angstrom": {"within 5 Å": 1.27, "beyond": 1.53}, "localised_orbitals": [{"eV": -1.43, "spin": "both", "filling": 1.0, "share_on_the_near_atoms": 0.91, "largest_shares": {"Si290": 0.44, "Hf216": 0.1, "O197": 0.1, "O265": 0.07}}], "included_correction_for_periodic_images_eV": -0.65, "near_atoms_angstrom": {"Si290": [-0.05, -0.03, -0.01], "O270": [0.37, -0.03, 1.64], "O125": [-1.44, 0.92, 0.27], "O265": [-0.42, -1.74, 0.1], "O197": [1.96, 1.58, 0.3], "Hf216": [2.48, 0.02, -1.41], "O284": [2.49, -1.43, 0.14], "O252": [-1.09, -0.94, -2.65], "Hf123": [-0.48, -1.88, 2.31], "Hf268": [1.9, 1.16, 2.28], "O163": [1.45, -0.29, -3.07], "Hf230": [-1.43, -2.82, -1.43], "Hf182": [-2.29, 2.42, -1.0], "O193": [-1.92, -0.47, 2.93], "Hf245": [1.51, -3.23, 0.0], "O277": [-3.08, -1.75, -0.49], "Hf174": [-2.49, 1.41, 2.25], "O249": [0.57, -2.69, -2.39], "O286": [-3.25, 0.74, -1.71], "O263": [-2.38, 3.32, 0.9], "O273": [-4.14, 1.34, 0.97], "Hf208": [-4.61, -0.22, -0.44], "O256": [4.6, 0.85, -1.03], "O172": [-1.74, 2.68, 3.66], "O137": [-3.88, 0.72, 3.71], "O128": [-5.29, -0.71, 1.48], "O173": [-4.88, -0.96, -2.59], "Hf204": [-3.11, -0.96, 4.63], "O200": [5.25, -2.15, -0.51], "O279": [-4.27, 2.95, 2.85], "Hf283": [5.25, 0.95, 2.61], "O227": [4.65, 0.17, 4.41], "Hf148": [-3.33, 3.65, 4.64], "O207": [3.08, 0.08, 6.39], "O146": [-1.59, 5.03, 4.89], "O219": [-4.27, -0.42, 6.29], "O165": [-3.99, -5.46, 4.09], "O188": [-5.05, 2.84, 5.46], "Hf126": [5.19, 0.96, 6.11], "O159": [-3.02, 4.06, 6.74], "O133": [3.94, 2.47, 7.18], "O187": [5.15, 0.53, 8.25]}}, "change of HSE06's formation energy in a cell of twice the area, eV": 0.28, "higher_forms_without_the_electronic_search": {"HSE06": [{"eV_higher": 0.18, "net_spin_moment_mu_B": 0, "new_bonds_angstrom": {"O121–Hf239": 2.64, "O125–Si290": 1.72, "O137–Hf174": 2.15, "O137–Hf283": 2.17, "Hf174–O273": 2.22, "O190–Hf230": 2.48, "Hf245–O249": 2.51, "O265–Si290": 1.74, "O270–Si290": 1.71}, "broken_bonds_angstrom": {"O137–Hf148": 3.25, "Hf174–O270": 3.06, "Hf239–O273": 3.62}}], "r²SCAN": [{"eV_higher": 0.17, "net_spin_moment_mu_B": 0, "new_bonds_angstrom": {"O121–Hf239": 2.59, "O125–Si290": 1.72, "O137–Hf174": 2.16, "O137–Hf283": 2.17, "Hf174–O273": 2.22, "O190–Hf230": 2.52, "Hf245–O249": 2.53, "O265–Si290": 1.75, "O270–Si290": 1.71}, "broken_bonds_angstrom": {"O137–Hf148": 3.24, "Hf174–O270": 3.03, "Hf239–O273": 3.61, "Hf239–O286": 3.36}}, {"eV_higher": 0.77, "net_spin_moment_mu_B": 0, "new_bonds_angstrom": {"O121–Hf239": 2.76, "O125–Si290": 1.73, "O137–Hf174": 2.17, "Hf182–Si290": 2.82, "O265–Si290": 1.73, "O270–Si290": 1.74}, "broken_bonds_angstrom": {"O125–Hf182": 2.88, "Hf174–O263": 2.9, "Hf239–O273": 2.97, "Hf239–O286": 3.26, "Hf245–O265": 2.95}}, {"eV_higher": 1.22, "net_spin_moment_mu_B": 0, "new_bonds_angstrom": {"O163–Si290": 1.76, "Hf182–Si290": 2.96, "O190–Hf230": 2.46, "O197–Si290": 1.79, "O200–Hf216": 2.44, "Hf245–O249": 2.42, "O265–Si290": 1.75}, "broken_bonds_angstrom": {"O173–Hf208": 3.72, "Hf176–O200": 3.33, "O200–Hf255": 3.39, "Hf239–O273": 3.02, "Hf239–O286": 3.29}}, {"eV_higher": 1.31, "net_spin_moment_mu_B": 0, "new_bonds_angstrom": {"O163–Si290": 1.75, "Hf182–Si290": 2.91, "O190–Hf230": 2.61, "O200–Hf216": 2.48, "Hf245–O249": 2.55, "O252–Si290": 1.81, "O265–Si290": 1.71}, "broken_bonds_angstrom": {"O173–Hf208": 3.59, "Hf176–O200": 3.15, "O200–Hf255": 3.39, "Hf239–O273": 3.11, "Hf239–O286": 3.28}}]}}, {"charge": "+1", "formation_energy_eV": {"HSE06": 1.24, "HISS": 0.98, "r²SCAN": 1.49}, "in_HSE06": {"net_spin_moment_mu_B": 1, "atoms": [{"atom": "Si290", "bonds_angstrom": {"O270": 1.71, "O125": 1.715, "O265": 1.737}, "bond_angles_degrees": [89.8, 97.4, 107.6], "iao_charge": 0.94}, {"atom": "Hf174", "bonds_angstrom": {"O193": 2.061, "O172": 2.064, "O125": 2.11, "O279": 2.197, "O273": 2.331, "O263": 2.511, "O137": 2.564}, "iao_charge": 1.33, "iao_charge_in_the_clean_stack": 1.59}, {"atom": "Hf283", "bonds_angstrom": {"O149": 2.011, "O128": 2.063, "O227": 2.079, "O273": 2.11, "O212": 2.178, "O279": 2.433}, "iao_charge": 1.43, "iao_charge_in_the_clean_stack": 1.56}, {"atom": "O270", "bonds_angstrom": {"Si290": 1.71, "Hf268": 2.078, "Hf123": 2.214}, "bond_angles_degrees": [98.4, 123.1, 128.5], "iao_charge": -0.83, "iao_charge_in_the_clean_stack": -0.74}, {"atom": "Hf239", "bonds_angstrom": {"O241": 1.956, "O231": 1.99, "O215": 2.039, "O256": 2.111, "O132": 2.14, "O121": 2.668}, "iao_charge": 1.62, "iao_charge_in_the_clean_stack": 1.62}, {"atom": "O273", "bonds_angstrom": {"Hf283": 2.11, "Hf274": 2.195, "Hf208": 2.195, "Hf174": 2.331}, "bond_angles_degrees": [87.6, 90.7, 105.4, 105.5, 106.1, 145.0], "iao_charge": -0.78, "iao_charge_in_the_clean_stack": -0.81}], "new_bonds_angstrom": {"O121–Hf239": 2.67, "O125–Si290": 1.71, "O137–Hf174": 2.56, "Hf174–O273": 2.33, "O190–Hf230": 2.57, "Hf245–O249": 2.54, "O265–Si290": 1.74, "O270–Si290": 1.71}, "broken_bonds_angstrom": {"Hf174–O270": 3.08, "Hf239–O273": 3.47}, "largest_move_of_a_host_atom_angstrom": {"within 5 Å": 0.83, "beyond": 0.43}, "hirshfeld_spins": {"Hf174": 0.41, "Hf283": 0.27}, "hyperfine_couplings_MHz": [{"atom": "Hf174", "isotope": "Hf-177", "isotropic": 305.4, "principal_values": [296.9, 298.9, 320.3]}, {"atom": "Hf283", "isotope": "Hf-177", "isotropic": 133.5, "principal_values": [117.2, 121.3, 161.9]}, {"atom": "O137", "isotope": "O-17", "isotropic": -26.5, "principal_values": [-36.2, -21.7, -21.7]}, {"atom": "O273", "isotope": "O-17", "isotropic": -2.6, "principal_values": [-9.0, 0.3, 0.8]}], "localised_orbitals": [{"eV": -1.76, "spin": "up", "filling": 1.0, "share_on_the_near_atoms": 0.75, "largest_shares": {"Si290": 0.37, "O125": 0.09, "Hf182": 0.09}}, {"eV": -1.76, "spin": "down", "filling": 1.0, "share_on_the_near_atoms": 0.88, "largest_shares": {"Si290": 0.44, "O125": 0.11, "Hf182": 0.1}}], "included_correction_for_periodic_images_eV": -0.08, "near_atoms_angstrom": {"Si290": [-0.74, 0.19, 0.09], "O265": [-0.51, -1.53, 0.04], "O270": [-0.03, 0.23, 1.65], "O197": [1.9, 1.39, 0.16], "O125": [-2.36, 0.48, 0.59], "O284": [2.52, -1.38, 0.11], "O163": [1.33, -0.27, -2.66], "Hf123": [-0.61, -1.8, 2.32], "O252": [-1.1, -1.0, -2.66], "Hf268": [1.74, 1.15, 2.24], "Hf216": [2.78, 0.04, -1.38], "Hf182": [-2.16, 2.38, -1.05], "Hf230": [-1.45, -2.83, -1.41], "Hf245": [1.5, -3.17, -0.02], "O277": [-3.1, -1.84, -0.54], "O249": [0.58, -2.74, -2.35], "O193": [-2.13, -0.46, 3.13], "O121": [2.44, 1.93, -2.33], "Hf174": [-2.78, 1.37, 2.45], "O212": [3.27, -0.24, 2.41], "O263": [-2.39, 3.26, 0.83], "Hf208": [-4.42, -0.17, -0.36], "O149": [3.56, 2.32, 2.31], "O172": [-1.74, 2.75, 3.59], "O273": [-4.55, 1.58, 0.96], "O256": [4.73, 0.82, -1.11], "O231": [3.59, 3.46, -0.81], "O215": [-4.22, 3.23, -1.02], "O128": [-5.26, -0.69, 1.5], "Hf283": [5.06, 1.0, 2.53], "Hf274": [-4.42, 3.77, 1.06], "O279": [-4.32, 2.87, 2.92], "Hf239": [4.97, 2.71, -2.03], "O137": [-3.51, 1.18, 4.9], "O227": [4.69, 0.38, 4.49], "O241": [4.97, 2.12, -3.9], "O132": [4.73, 4.77, -2.54]}}, "change of HSE06's formation energy in a cell of twice the area, eV": 0.03, "higher_forms_without_the_electronic_search": {"r²SCAN": [{"eV_higher": 0.04, "net_spin_moment_mu_B": 1, "new_bonds_angstrom": {"O121–Hf239": 2.71, "O125–Hf253": 2.46, "O125–Si290": 1.66, "O137–Hf174": 2.81, "Hf174–O273": 2.2, "Hf174–Si290": 2.81, "Hf245–O249": 2.63, "O265–Si290": 1.72, "O270–Si290": 1.7}, "broken_bonds_angstrom": {"O125–Hf174": 3.78, "O125–Hf208": 4.42, "Hf174–O270": 2.97, "Hf239–O273": 3.62, "Hf239–O286": 3.49, "O261–Hf268": 3.14}}, {"eV_higher": 0.39, "net_spin_moment_mu_B": 1, "new_bonds_angstrom": {"O137–Hf174": 2.47, "Hf182–Si290": 2.88, "O197–Si290": 1.78, "O265–Si290": 1.75, "O270–Si290": 1.72}}, {"eV_higher": 0.59, "net_spin_moment_mu_B": 1, "new_bonds_angstrom": {"Hf182–Si290": 3.03, "O197–Si290": 1.88, "O265–Si290": 1.88, "O270–Si290": 1.86}}, {"eV_higher": 0.8, "net_spin_moment_mu_B": 1, "new_bonds_angstrom": {"Hf140–O277": 2.64, "Hf182–Si290": 3.01, "O190–Hf230": 2.75, "Hf216–Si290": 3.02, "O252–Si290": 1.83, "O265–Si290": 1.74}, "broken_bonds_angstrom": {"O173–Hf208": 2.88}}]}}, {"charge": "0", "formation_energy_eV": {"HSE06": 2.19, "HISS": 2.16, "r²SCAN": 2.21}, "in_HSE06": {"net_spin_moment_mu_B": 0, "atoms": [{"atom": "Si290", "bonds_angstrom": {"O270": 1.703, "O125": 1.703, "O265": 1.756, "Hf216": 2.913}, "bond_angles_degrees": [89.2, 94.9, 104.0, 104.5, 108.3, 142.3], "iao_charge": 0.94}, {"atom": "O125", "bonds_angstrom": {"Si290": 1.703, "Hf182": 2.11, "Hf174": 2.346}, "bond_angles_degrees": [99.9, 126.9, 129.7], "iao_charge": -0.85, "iao_charge_in_the_clean_stack": -0.78}, {"atom": "Hf208", "bonds_angstrom": {"O256": 2.06, "O128": 2.064, "O286": 2.091, "O273": 2.139, "O277": 2.194, "O200": 2.241, "O173": 2.306}, "iao_charge": 1.53, "iao_charge_in_the_clean_stack": 1.54}, {"atom": "O132", "bonds_angstrom": {"Si271": 1.582, "Hf239": 2.042}, "bond_angles_degrees": [130.0], "iao_charge": -0.89, "iao_charge_in_the_clean_stack": -0.88}, {"atom": "Hf285", "bonds_angstrom": {"O234": 2.01, "O151": 2.028, "O231": 2.042, "O183": 2.065, "O225": 2.104, "O179": 2.144}, "iao_charge": 1.52, "iao_charge_in_the_clean_stack": 1.53}, {"atom": "Hf174", "bonds_angstrom": {"O193": 2.028, "O172": 2.044, "O273": 2.166, "O279": 2.303, "O125": 2.346, "O263": 2.437}, "iao_charge": 1.23, "iao_charge_in_the_clean_stack": 1.59}, {"atom": "O270", "bonds_angstrom": {"Si290": 1.703, "Hf268": 2.06, "Hf123": 2.176}, "bond_angles_degrees": [102.9, 119.3, 134.1], "iao_charge": -0.82, "iao_charge_in_the_clean_stack": -0.74}, {"atom": "Hf239", "bonds_angstrom": {"O241": 1.968, "O231": 1.979, "O132": 2.042, "O215": 2.054, "O256": 2.174}, "iao_charge": 1.63, "iao_charge_in_the_clean_stack": 1.62}], "new_bonds_angstrom": {"O125–Si290": 1.7, "Hf174–O273": 2.17, "Hf182–O273": 2.81, "O190–Hf230": 2.72, "Hf216–Si290": 2.91, "O265–Si290": 1.76, "O270–Si290": 1.7}, "broken_bonds_angstrom": {"O125–Hf208": 3.46, "O132–Hf285": 3.19, "Hf174–O270": 3.29, "Hf239–O273": 3.69}, "largest_move_of_a_host_atom_angstrom": {"within 5 Å": 1.27, "beyond": 0.63}, "localised_orbitals": [{"eV": -1.41, "spin": "both", "filling": 1.0, "share_on_the_near_atoms": 0.91, "largest_shares": {"Si290": 0.44, "Hf216": 0.1, "O197": 0.1}}], "included_correction_for_periodic_images_eV": -0.03, "near_atoms_angstrom": {"Si290": [0.0, 0.0, 0.0], "O270": [0.42, 0.01, 1.65], "O125": [-1.43, 0.89, 0.21], "O265": [-0.39, -1.71, 0.13], "O197": [2.08, 1.61, 0.28], "O284": [2.54, -1.39, 0.17], "Hf216": [2.55, 0.04, -1.41], "O252": [-1.06, -0.83, -2.62], "Hf123": [-0.49, -1.83, 2.39], "Hf268": [1.98, 1.19, 2.29], "Hf230": [-1.43, -2.75, -1.37], "O163": [1.5, -0.27, -3.09], "Hf182": [-2.28, 2.4, -1.0], "Hf245": [1.48, -3.15, 0.06], "O277": [-3.07, -1.74, -0.51], "O193": [-1.86, -0.39, 3.03], "O249": [0.54, -2.65, -2.4], "Hf174": [-2.51, 1.36, 2.25], "O286": [-3.27, 0.76, -1.77], "O263": [-2.38, 3.34, 0.83], "O273": [-4.16, 1.38, 0.84], "Hf208": [-4.63, -0.21, -0.51], "O172": [-1.68, 2.71, 3.54], "O256": [4.6, 0.86, -1.1], "O234": [3.21, -3.77, 0.95], "O179": [2.14, 4.61, 0.83], "O231": [3.57, 3.72, -1.03], "O183": [2.34, -4.52, -1.37], "O215": [-4.27, 3.23, -0.98], "O128": [-5.26, -0.72, 1.39], "O173": [-4.84, -1.03, -2.65], "O200": [5.28, -2.23, -0.57], "O279": [-4.22, 2.78, 2.85], "Hf239": [4.95, 2.76, -2.08], "O241": [4.86, 1.94, -3.87], "Hf285": [3.8, -5.34, -0.16], "O151": [4.7, 4.6, 1.39], "O225": [-5.17, -4.86, -0.88], "O132": [4.99, 4.61, -2.96], "Si271": [-5.1, -4.98, -2.55]}}, "change of HSE06's formation energy in a cell of twice the area, eV": 0.3, "higher_forms_without_the_electronic_search": {"HSE06": [{"eV_higher": 0.2, "net_spin_moment_mu_B": 0, "new_bonds_angstrom": {"O121–Hf239": 2.69, "O125–Si290": 1.71, "Hf174–O273": 2.34, "O190–Hf230": 2.59, "Hf245–O249": 2.47, "O265–Si290": 1.73, "O270–Si290": 1.7}, "broken_bonds_angstrom": {"O132–Hf285": 3.2, "Hf174–O270": 3.16, "Hf239–O273": 3.56}}], "r²SCAN": [{"eV_higher": 0.13, "net_spin_moment_mu_B": 0, "new_bonds_angstrom": {"O121–Hf239": 2.68, "O125–Hf253": 2.43, "O125–Si290": 1.67, "Hf174–O273": 2.2, "Hf174–Si290": 2.81, "O195–Hf260": 2.72, "O265–Si290": 1.74, "O270–Si290": 1.69}, "broken_bonds_angstrom": {"O125–Hf174": 3.8, "O125–Hf208": 4.43, "Hf174–O270": 3.04, "Hf239–O273": 3.65, "Hf239–O286": 3.5, "O261–Hf268": 3.17}}, {"eV_higher": 0.18, "net_spin_moment_mu_B": 0, "new_bonds_angstrom": {"O121–Hf239": 2.67, "O125–Si290": 1.72, "Hf174–O273": 2.36, "O265–Si290": 1.75, "O270–Si290": 1.7}, "broken_bonds_angstrom": {"Hf174–O270": 3.08, "Hf239–O273": 3.45, "Hf239–O286": 3.32}}, {"eV_higher": 0.25, "net_spin_moment_mu_B": 0, "new_bonds_angstrom": {"Hf140–O277": 2.43, "Hf182–Si290": 3.04, "O190–Hf230": 2.6, "Hf216–Si290": 2.83, "O252–Si290": 1.88, "O265–Si290": 1.83}}, {"eV_higher": 0.37, "net_spin_moment_mu_B": 0, "new_bonds_angstrom": {"Hf182–Si290": 3.01, "O197–Si290": 1.83, "O270–Si290": 1.87}}, {"eV_higher": 0.57, "net_spin_moment_mu_B": 0, "new_bonds_angstrom": {"Hf182–Si290": 3.09, "Hf216–Si290": 2.8, "O265–Si290": 1.84, "O270–Si290": 2.0}}, {"eV_higher": 0.77, "net_spin_moment_mu_B": 0, "new_bonds_angstrom": {"O137–Hf174": 2.66, "Hf182–Si290": 2.94, "O197–Si290": 1.8, "O265–Si290": 1.77, "O270–Si290": 1.7}, "broken_bonds_angstrom": {"O173–Hf208": 3.41, "Hf176–O200": 3.04, "Hf239–O273": 2.91, "Hf239–O286": 3.16}}]}}], "to_add_to_HSE06's_formation_energies_eV": {"with Si from amorphous SiO₂ that is in equilibrium with the element O": 8.58}, "charges_tried_and_not_held": {"r²SCAN": {"+3": "a hole lay in the stack's own filled states, wholly or in part"}}, "agreement_of_the_functionals": {"formation_energies_of_one_sign": "2 of 3"}, "run_times": ["r²SCAN relaxation in our DFT code, 30 runs (289 to 290 atoms): 156 to 2,326 s each on 16 vCPUs (AMD EPYC, AMD EPYC 9755, Intel Xeon, Intel Xeon 6975P-C).", "search of the defect's forms with the learned potential PET-MAD, 2 runs (290 atoms): 552 to 714 s each on 16 vCPUs (AMD EPYC).", "r²SCAN single point with a search for lower states in our DFT code, 4 runs (289 to 290 atoms): 184 to 869 s each on 32 vCPUs (AMD EPYC, AMD EPYC 9755).", "r²SCAN rough single points on the proposed forms in our DFT code, 3 runs (290 atoms): 371 to 655 s each on 16 vCPUs (Intel Xeon).", "relaxations with a learned potential, and not DFT, 6 runs (290 atoms): 9 to 19 s each on one shared H100.", "r²SCAN single point with a search for lower states in our DFT code (290 atoms): 31 s on one H100.", "HSE06 relaxation in our DFT code (289 atoms): 481 s on 32 vCPUs (AMD EPYC).", "HSE06 single point with a search for lower states in our DFT code, 4 runs (289 to 290 atoms): 74 to 85 s each on one H100.", "HSE06 relaxation in our DFT code, 9 runs (290 to 579 atoms): 27 to 182 s each on one H100.", "HISS single point with a search for lower states in our DFT code, 3 runs (290 atoms): 97 to 116 s each on one H100.", "HISS single point with a search for lower states in our DFT code (289 atoms): 100 s on one H200.", "TASK single point with a search for lower states in our DFT code, 3 runs (290 atoms): 29 to 42 s each on one H100.", "TASK single point with a search for lower states in our DFT code (289 atoms): 215 s on 32 vCPUs (AMD EPYC).", "r²SCAN relaxation in our DFT code (289 atoms): 36 s on one H100.", "HSE06 relaxation in our DFT code (578 atoms): 81 s on one H200."]}